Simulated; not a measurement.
{"formula": "YAl3N4", "space_group": "Cm", "property": "a dopant's or impurity's charge states, levels and formation energy", "of": {"defect": "As on Al's site", "site": ["Al", "2a", 0.2359, 0, 0.8852]}, "series": ["Guests on Al's site in YAl3N4 (Cm)", "As on Al's site in different crystals"], "results": {"r²SCAN": {"method": {"name": "r²SCAN supercell at one k-point, searched from several starting structures in PBEsol, corrected for its size, and set against HSE06's band edges, with the energies of the states that are stable or nearly so from a larger supercell of 144 atoms", "program": "VASP 6.6.1 for the supercells and the alignment of the band edges, and our DFT code for the host's permittivities, gap in HSE06 and competing phases, with our own scripts for the search, the relaxations and the size correction", "known_error": "As it's run here, against 16 measured levels of s and p elements on a site (12 in Si or Ge), this method was 0.09 eV off on average, or 7% of the gap (34% at worst), where guessing mid-gap is 31% off. That passed our mark. It gave no value for 2 more. The tests of the method as it's run here weren't blind: the calculation, and our rules for which values count, were refined after results on those cases had been seen, though nothing was fitted to them. Formation energies were checked only for 8 interstitial 3d metals in Si, and were 0.43 eV (16%) from measured ones on average, and mostly too low.", "formation_energies": "They are VASP's, all lowered by 0.07 eV, which is our DFT code's difference from it on single points at a charge of +2, each with its own elements. That is because VASP's PAW files here are lighter."}, "values": {"host_band_gap_in_HSE06_eV": 3.71, "stable_charges": [2, 0, -2, -3], "transition_levels": [{"charges": "+2/0", "above_valence_band_eV": 1.88, "below_conduction_band_eV": 1.83}, {"charges": "0/-2", "above_valence_band_eV": 2.91, "below_conduction_band_eV": 0.8}, {"charges": "-2/-3", "above_valence_band_eV": 3.53, "below_conduction_band_eV": 0.18}], "formation_energy_with_fermi_level_at_valence_band_top_eV": {"+2": -1.01, "+1": 1.14, "0": 2.75, "-1": 5.98, "-2": 8.56, "-3": 12.1, "-4": 15.88}, "formation_energy_with_fermi_level_in_mid_gap_eV": 2.7, "growth_for_these_energies": {"favours_the_defect": "most", "chemical_potentials_from_elements_at_0_K_eV": {"As": -0.75, "Al": -2.23}, "in_equilibrium_with": ["the phases into which the crystal would decompose, in its place", "N₂ gas at 1000 K and 1 bar", "solid AlN from the Materials Project", "solid YAs from the Materials Project", "solid YN from the Materials Project"]}, "unpaired_electrons": {"+2": 0, "0": 0, "-2": 0, "-3": 1}}, "bader_charges": {"method": "Bader's partition of r²SCAN's density in our DFT code, on VASP's structures and spins, in units of e. They are usually much smaller than formal charges.", "by_the_cell's_charge": {"+2": {"guest": 2.17, "atom_that_it_replaces": 2.47, "nearest_neighbours": [{"element": "N", "count": 4, "mean_charge": -1.95, "in_the_perfect_crystal": -2.39}]}, "0": {"guest": 1.22, "atom_that_it_replaces": 2.47, "nearest_neighbours": [{"element": "N", "count": 3, "mean_charge": -2.0, "in_the_perfect_crystal": -2.36}]}, "−2": {"guest": 0.16, "atom_that_it_replaces": 2.47, "nearest_neighbours": [{"element": "N", "count": 2, "mean_charge": -2.05, "in_the_perfect_crystal": -2.36}]}, "−3": {"guest": -0.36, "atom_that_it_replaces": 2.47, "nearest_neighbours": [{"element": "N", "count": 1, "mean_charge": -2.07, "in_the_perfect_crystal": -2.36}]}}}, "second_code": {"method": "Our DFT code repeated the stable states in r²SCAN as single points on VASP's structures and spins, with its own PAW files and its own energies of the elements. It then searched each for a lower electronic state, with the spin free and the atoms held. The structures, the band edges, any change in a larger supercell and any hydrogen-like estimate are taken from the first calculation, so those aren't checked.", "levels_above_valence_band": {"(+2/0)": {"VASP_eV": 1.88, "dft_eV": 1.89, "difference_as_percent_of_the_gap": 0.5}, "(0/−2)": {"VASP_eV": 2.91, "dft_eV": 2.92, "difference_as_percent_of_the_gap": 0.3}, "(−2/−3)": {"VASP_eV": 3.53, "dft_eV": 3.51, "difference_as_percent_of_the_gap": -0.6}}, "formation_energy_from_the_elements_in_mid_gap": {"VASP_eV": 4.25, "dft_eV": 4.18, "difference_as_percent": -1.6}, "search_by_charge": {"+2": "It found no state more than 0.05 eV lower.", "0": "It found no state more than 0.05 eV lower.", "−2": "It found no state more than 0.05 eV lower.", "−3": "It found no state more than 0.05 eV lower."}}, "g0w0": {"method": "Our DFT code ran G₀W₀ from r²SCAN, without spin–orbit coupling, on the host's own cell, with a k-mesh of 4×3×4, and on the defect's closed shells, with the supercell's 72 sites and one k-point. A closed shell's quasiparticle gives the level with the atoms held, and our own code corrects that for the cell's size, taking its charge as a point. VASP's energy of the relaxation that follows is added where an electron leaves, and subtracted where one arrives. A level that takes several electrons at once is the mean of its steps. These levels weren't converged in the cell's size or checked against measurements, and a d or f level can depend strongly on the functional from which G₀W₀ starts.", "host's_gap_eV": 4.09, "levels": {"(+2/0)": {"r²SCAN's_level_as_percent_of_HSE06's_gap": 51, "G₀W₀'s_level_above_its_valence_band_eV": 1.88, "as_percent_of_its_gap": 46, "steps": [{"from_charge": 2, "to_charge": 1, "G₀W₀'s_level_with_the_atoms_held_eV": 3.73, "r²SCAN's_relaxation_energy_eV": 1.49, "change_in_a_larger_supercell_eV": 0.02}, {"from_charge": 0, "to_charge": 1, "G₀W₀'s_level_with_the_atoms_held_eV": 0.65, "r²SCAN's_relaxation_energy_eV": 0.72, "change_in_a_larger_supercell_eV": 0.13}]}, "(0/−2)": {"r²SCAN's_level_as_percent_of_HSE06's_gap": 78, "G₀W₀'s_level_above_its_valence_band_eV": 2.99, "as_percent_of_its_gap": 73, "steps": [{"from_charge": 0, "to_charge": -1, "G₀W₀'s_level_with_the_atoms_held_eV": 4.45, "r²SCAN's_relaxation_energy_eV": 1.04, "change_in_a_larger_supercell_eV": -0.03}, {"from_charge": -2, "to_charge": -1, "G₀W₀'s_level_with_the_atoms_held_eV": 1.77, "r²SCAN's_relaxation_energy_eV": 0.8, "change_in_a_larger_supercell_eV": 0.01}]}, "(−2/−3)": {"r²SCAN's_level_as_percent_of_HSE06's_gap": 95, "G₀W₀'s_level_above_its_valence_band_eV": 3.69, "as_percent_of_its_gap": 90, "steps": [{"from_charge": -2, "to_charge": -3, "G₀W₀'s_level_with_the_atoms_held_eV": 5.2, "r²SCAN's_relaxation_energy_eV": 1.1}]}}}}, "HSE06": {"method": {"name": "HSE06 supercell at one k-point, with the atoms relaxed from where r²SCAN left them after a search in PBEsol, and corrected for its size, with r²SCAN's changes of energy in a larger supercell of 144 atoms", "program": "Our DFT code, after the semilocal runs in VASP 6.6.1, with our own scripts for the search, the relaxations and the size correction", "known_error": "As it's run here, against 18 measured levels of s and p elements on a site (13 in Si or Ge), this method was 0.08 eV off on average, or 9% of the gap (36% at worst), and mostly too high, where guessing mid-gap is 32% off. That passed our mark. The tests of the method as it's run here weren't blind: the calculation, and our rules for which values count, were refined after results on those cases had been seen, though nothing was fitted to them."}, "values": {"host_band_gap_eV": 3.73, "stable_charges": [2, 0, -2, -3, -4], "transition_levels": [{"charges": "+2/0", "above_valence_band_eV": 1.94, "below_conduction_band_eV": 1.79}, {"charges": "0/-2", "above_valence_band_eV": 2.92, "below_conduction_band_eV": 0.81}, {"charges": "-2/-3", "above_valence_band_eV": 3.52, "below_conduction_band_eV": 0.21}, {"charges": "-3/-4", "above_valence_band_eV": 3.65, "below_conduction_band_eV": 0.08}]}}, "DD-RSH-CAM": {"method": {"name": "DD-RSH-CAM supercell at one k-point, with the atoms relaxed from where r²SCAN left them after a search in PBEsol, and corrected for its size, with r²SCAN's changes of energy in a larger supercell of 144 atoms", "program": "Our DFT code, after the semilocal runs in VASP 6.6.1, with our own scripts for the search, the relaxations and the size correction", "known_error": "As it's run here, against 16 measured levels of s and p elements on a site (13 in Si or Ge), this method was 0.10 eV off on average, or 10% of the gap (42% at worst), and mostly too high, where guessing mid-gap is 31% off. That passed our mark. It gave no value for 2 more. The tests of the method as it's run here weren't blind: the calculation, and our rules for which values count, were refined after results on those cases had been seen, though nothing was fitted to them."}, "values": {"stable_charges": null, "transition_levels": null}}}, "formation_energy_from_the_elements_in_mid_gap": {"about": "The guest comes from its element at 0 K, and any atom that it replaces returns to its own, so no compound limits their chemical potentials. The Fermi level is in the middle of HSE06's gap, and each method has its own lowest charge there. The elements have r²SCAN's structures and magnetic orders in each method, but for weak moments and moves worth under 0.05 eV, and any change that r²SCAN found in a larger supercell is added in each. Unless it's noted otherwise, the r²SCAN and rev-vdW-DF2 values are VASP's, shifted by our DFT code's difference from it on single points in r²SCAN. The HSE06 value comes from the same code and supercells as its levels, with no dispersion forces. The rev-vdW-DF2 value comes from single points in VASP on r²SCAN's structures and spins, at each charge within 0.5 eV of the lowest in r²SCAN. HSE06's and rev-vdW-DF2's formation energies haven't been checked against measurements. The charge in mid-gap is +2 in r²SCAN, +2 in HSE06, 0 in rev-vdW-DF2.", "r²SCAN": {"program": "VASP, shifted towards our DFT code", "charge": 2, "energy_eV": 4.18}, "HSE06": {"program": "our DFT code", "charge": 2, "energy_eV": 4.01, "by_charge_with_fermi_level_at_valence_band_top_eV": {"+2": 0.28, "0": 4.16, "−2": 10.01, "−3": 13.53, "−4": 17.18}}, "rev-vdW-DF2": {"program": "VASP, shifted towards our DFT code", "charge": 0, "energy_eV": 4.06}, "agreement": {"on_the_sign": "they agree", "spread_eV": 0.17, "spread_as_percent_of_the_mean_size": 4}}, "explaining_quantities": {"about": "These are for the first supercell, and the charges that came out stable, except those whose energy is only an estimate. Each functional relaxes from the last one's structure, and stops once it's predicted to gain under 8 meV more (16 in r²SCAN, after its first step), so distances may be a few hundredths of an Å off its own minimum, or still the last one's. One k-point can split bonds that should be equal, by as much as 6% for a soft centre in a narrow gap, and so a splitting of that size doesn't show a real distortion. A guest's move off its site may be false too. Orbitals are Kohn–Sham ones at the supercell's one k-point, which misses the band edges, and count from that functional's own valence-band top with no correction for the cell's charge, so they aren't transition levels. The nearest atoms needn't all be bonded.", "host_band_edges_on_r²SCAN's_structure_with_the_mean_potentials_aligned": {"r²SCAN": {"valence_band_top_eV": 0.0, "conduction_band_bottom_eV": 2.99}, "HSE06": {"valence_band_top_eV": -0.67, "conduction_band_bottom_eV": 3.04}}, "host_static_permittivity_in_r²SCAN_principal_values": [9.7, 9.8, 11.6], "r²SCAN": {"moments_and_shares": "within VASP's atomic spheres", "nearest_atoms_of_the_replaced_atom_Å": {"N": [1.91, 1.93, 1.93, 2.06]}, "by_charge": {"+2": {"nearest_atoms_Å": {"N": [1.82, 1.84, 1.85, 1.85]}, "guest_off_its_site_Å": 0.12, "largest_move_of_a_host_atom_Å": 0.91, "the_cell's_moment_μB": 0, "highest_filled_orbital": {"eV": -0.1, "percent_on_the_guest": 0}, "lowest_empty_orbital": {"eV": 3.17, "percent_on_the_guest": 19}}, "0": {"nearest_atoms_Å": {"N": [1.89, 1.94, 1.94], "Y": [2.96]}, "guest_off_its_site_Å": 0.23, "largest_move_of_a_host_atom_Å": 0.89, "the_cell's_moment_μB": 0, "highest_filled_orbital": {"eV": 0.59}, "lowest_empty_orbital": {"eV": 3.24, "percent_on_the_guest": 22}}, "-2": {"nearest_atoms_Å": {"N": [2.09, 2.1, 2.62], "Y": [2.91]}, "guest_off_its_site_Å": 0.51, "largest_move_of_a_host_atom_Å": 0.89, "the_cell's_moment_μB": 0, "highest_filled_orbital": {"eV": 0.98, "percent_on_the_guest": 26}, "lowest_empty_orbital": {"eV": 3.32, "percent_on_the_guest": 28}}, "-3": {"nearest_atoms_Å": {"N": [2.01, 2.58], "Y": [2.8], "Al": [2.88]}, "guest_off_its_site_Å": 0.74, "largest_move_of_a_host_atom_Å": 0.89, "the_cell's_moment_μB": 1, "moment_on_the_guest_μB": 0.27, "highest_filled_orbital": {"eV": 1.65, "percent_on_the_guest": 37}, "lowest_empty_orbital": {"eV": 2.6, "percent_on_the_guest": 38}}}}, "HSE06": {"moments_and_shares": "Hirshfeld's and Voronoi's, in our DFT code", "nearest_atoms_of_the_replaced_atom_Å": {"N": [1.91, 1.93, 1.93, 2.07]}, "by_charge": {"+2": {"nearest_atoms_Å": {"N": [1.81, 1.83, 1.84, 1.84]}, "guest_off_its_site_Å": 0.12, "largest_move_of_a_host_atom_Å": 0.91, "the_cell's_moment_μB": 0, "highest_filled_orbital": {"eV": -0.1, "percent_on_the_guest": 0}, "lowest_empty_orbital": {"eV": 4.12, "percent_on_the_guest": 9}}, "0": {"nearest_atoms_Å": {"N": [1.87, 1.92, 1.92], "Y": [2.96]}, "guest_off_its_site_Å": 0.22, "largest_move_of_a_host_atom_Å": 0.91, "the_cell's_moment_μB": 0, "highest_filled_orbital": {"eV": 0.76, "percent_on_the_guest": 17}, "lowest_empty_orbital": {"eV": 4.15, "percent_on_the_guest": 15}}, "-2": {"nearest_atoms_Å": {"N": [2.06, 2.06, 2.68], "Y": [2.91]}, "guest_off_its_site_Å": 0.5, "largest_move_of_a_host_atom_Å": 0.9, "the_cell's_moment_μB": 0, "highest_filled_orbital": {"eV": 1.21, "percent_on_the_guest": 32}, "lowest_empty_orbital": {"eV": 4.22, "percent_on_the_guest": 24}}, "-3": {"nearest_atoms_Å": {"N": [1.97, 2.61], "Y": [2.82], "Al": [2.86]}, "guest_off_its_site_Å": 0.72, "largest_move_of_a_host_atom_Å": 0.89, "the_cell's_moment_μB": 1, "moment_on_the_guest_μB": 0.45, "highest_filled_orbital": {"eV": 1.92, "percent_on_the_guest": 40}, "lowest_empty_orbital": {"eV": 3.42, "percent_on_the_guest": 39}}, "-4": {"nearest_atoms_Å": {"N": [2.07, 2.57], "Al": [2.75], "Y": [2.8]}, "guest_off_its_site_Å": 0.88, "largest_move_of_a_host_atom_Å": 1.04, "the_cell's_moment_μB": 0, "highest_filled_orbital": {"eV": 1.89, "percent_on_the_guest": 42}, "lowest_empty_orbital": {"eV": 4.52, "percent_on_the_guest": 2}}}}}, "structure": {"host": {"relaxed_in": "r²SCAN", "relaxed_by": "our DFT code", "cell": {"a": 11.845, "b": 3.271, "c": 5.736, "beta": 118.34}, "sites": [["Y", "2a", 0, 0, 0], ["Al", "2a", 0.2359, 0, 0.8852], ["Al", "2a", 0.4979, 0, 0.4855], ["Al", "2a", 0.7508, 0, 0.414], ["N", "2a", 0.053, 0, 0.6809], ["N", "2a", 0.3036, 0, 0.2896], ["N", "2a", 0.5731, 0, 0.2669], ["N", "2a", 0.7878, 0, 0.784]], "starting_structure": "an ordered model of a disordered alloy, made by putting other elements into a structure from the Materials Project or the Crystallography Open Database and relaxing it with the learned potential PET-OMat"}, "defect_in_r²SCAN": {"supercell_vectors_Å": [[0.0, -9.812, 0.0], [9.133, 0.0, 5.029], [-8.634, -4.906, 5.067]], "the_16_nearest_atoms_from_the_guest_by_charge_Å": {"+2": [["N", -0.53, -0.02, 1.75], ["N", -1.5, -0.01, -1.07], ["N", 0.91, 1.54, -0.47], ["N", 0.91, -1.55, -0.47], ["Y", -3.02, -0.01, 0.62], ["Al", -1.61, 1.7, -2.04], ["Al", -1.61, -1.72, -2.04], ["Al", 1.56, 1.6, -2.4], ["Al", 1.56, -1.62, -2.39], ["Al", 0.07, 3.3, 0.07], ["Al", 0.08, -3.31, 0.07], ["Al", -1.23, 1.65, 2.63], ["Y", 2.88, 1.61, 0.63], ["Al", -1.24, -1.68, 2.64], ["Y", 2.88, -1.63, 0.63], ["N", -0.13, 1.64, -3.12]], "0": [["N", -1.5, 0.0, -1.15], ["N", 0.97, -1.61, -0.46], ["N", 0.96, 1.62, -0.46], ["Y", -2.87, 0.0, 0.71], ["Al", -1.66, -1.71, -1.97], ["Al", -1.66, 1.71, -1.98], ["N", -0.21, 0.0, 3.14], ["Al", 1.57, -1.66, -2.31], ["Al", 1.56, 1.66, -2.31], ["Al", 0.07, -3.27, 0.18], ["Al", 0.07, 3.28, 0.18], ["Y", 2.85, 1.62, 0.78], ["Y", 2.86, -1.62, 0.78], ["N", -0.15, -1.71, -3.03], ["N", -0.15, 1.71, -3.04], ["Al", -1.21, -1.59, 3.02]], "-2": [["N", 0.56, -1.82, -0.86], ["N", 0.58, 1.83, -0.86], ["N", -0.72, -0.01, 2.51], ["Y", 2.42, -1.56, 0.43], ["Y", 2.42, 1.54, 0.44], ["Al", 1.17, -0.01, 2.9], ["Y", -3.14, -0.01, 0.24], ["N", -2.69, 0.0, -1.91], ["Al", -0.45, 3.28, -0.3], ["Al", -0.46, -3.28, -0.29], ["Al", 1.04, 1.69, -2.68], ["Al", 1.03, -1.69, -2.68], ["N", 2.76, -0.01, 1.89], ["Al", -1.72, 1.62, 2.55], ["Al", -1.72, -1.63, 2.55], ["Al", -2.28, 1.7, -2.44]], "-3": [["N", 0.77, 1.49, -1.12], ["N", -0.63, -0.51, 2.44], ["Y", 2.55, 1.13, 0.24], ["Al", -0.36, 2.81, -0.5], ["N", 0.83, -2.56, -1.11], ["Al", 1.28, -0.46, 2.66], ["Al", -1.61, 1.13, 2.32], ["Y", -3.01, -0.48, 0.02], ["Y", 2.46, -2.0, 0.18], ["N", -0.64, 2.82, 1.66], ["N", 2.87, -0.46, 1.67], ["Al", 1.16, 1.23, -2.91], ["N", -2.57, -0.47, -2.14], ["Al", -1.63, -2.11, 2.36], ["Al", -2.17, 1.24, -2.66], ["N", -1.99, 2.78, -1.52]]}}}, "notes": {"on all the methods": ["Charges from +2 to −4 were calculated, in a supercell of 72 atoms whose images lie 9.8 Å apart. There, at one mean-value k-point, away from Γ, VASP relaxed 200 defect structures with PBEsol, and then, with r²SCAN, the best at each charge that the defect held. A relaxation stops, often at its first step in the second functional, once it is predicted to gain under 4 meV more in the first or 8 meV in the second (16 after its first step), and that gain is counted. One that runs out of steps may have up to 50 meV left. The size correction (after Kumagai and Oba) uses a static permittivity of 9.7 to 11.6 by axis. Of the structures in PBEsol, 84 began from random distortions on the reported site, at charges of +2, +1, 0, −1, −2, −3 and −4. Where PBEsol left other forms near the best there, the lowest few were relaxed in r²SCAN too. Last, 14 in PBEsol began from the best structure of a nearby charge. That stage, with its finds carried to nearby charges, lowered the first supercell's own state by 0.37 eV at +2. Since the first supercell's size can decide between close structures, one more of them, at a charge of −3, was relaxed in r²SCAN in a larger one too. No clearly lower state came of that. Each of three sites of Al had its own search through the charges. The numbers here are for the site Al1, on which the defect costs least in r²SCAN, to within 0.05 eV, at a charge of 0.", "An element's sites are numbered in the order in which the structure lists them.", "Every value leaves out spin–orbit coupling, which in r²SCAN hardly changes the host's gap.", "The host was relaxed with its symmetry kept. On a coarser k-mesh that both codes took, VASP's gap with the supercell's PAW files differs from our DFT code's in HSE06 by −0.021 eV (−0.6%), and in DD-RSH-CAM by −0.032 eV (−0.8%).", "DD-RSH-CAM's share of exact exchange comes from the electronic permittivity in r²SCAN, and wasn't made self-consistent. Fitted to the screening in the random-phase approximation on r²SCAN's bands, its inverse range is 1.39 Å⁻¹.", "The search can still miss a lower structure. In 91 settled defects of a random sample, twelve further random starting structures at each charge that they held lowered the least energy at some Fermi level by over 0.1 eV in 11, in r²SCAN's first supercell. The median of those falls was 0.4 eV (17% of the gap), and the largest 1.9 eV. Counting unstable charges too, 27 of 424 states fell by over 0.1 eV. This record's values include no such further random structures.", "At a charge of +2, the stage with random starts replaced the search's earlier state, for a gain of under 0.5 eV. That earlier state didn't go on to any larger supercell or hybrid, where it could be the lower. ", "To scale any error here, 0.1 eV is 2.7% of this crystal's gap in HSE06. The tests and other runs of ours that the methods' notes cite mostly used earlier builds of the programs."], "on r²SCAN": ["Aligned by the mean electrostatic potential, HSE06's valence-band top lies 0.67 eV below r²SCAN's, and its conduction-band bottom 0.05 eV above r²SCAN's, whose gap is 2.99 eV with the supercell's settings. Unless it is said below, a deep level stays put while those edges move, so its depth changes by that edge's shift.", "With r²SCAN, VASP also relaxed the states that are stable or nearly so in a larger supercell, of 144 atoms whose images lie 12.4 Å apart, and corrected them likewise. That changed their energies by −0.04 eV at +2, −0.02 eV at +1, +0.11 eV at 0, +0.08 eV at −1, +0.09 eV at −2, −0.32 eV at −3 and −0.33 eV at −4. The results include those changes, while the structures and the relaxation that follows a capture are the first cell's. Any other charge takes the change of the nearest one that was repeated. Counting from the valence-band top, the first cell alone gave (+2/0) at 1.80 eV; (0/−2) at 2.92 eV. A still larger cell might move (−2/−3) by up to as much again, either way.", "The level (+2/0) takes more than one electron at once (negative U), and there the charge +1 lies 0.26 eV higher. The level (0/−2) takes more than one electron at once (negative U), and there the charge −1 lies 0.33 eV higher.", "At a charge of +2, it has 4 N at 1.82 to 1.85 Å, where Al had 4 N at 1.91 to 2.06 Å, and one Al atom has moved 0.9 Å away from the defect's site. At a charge of 0, it has 3 N at 1.89 to 1.94 Å, where Al had 4 N at 1.91 to 2.06 Å (of which 1 N is now 3.15 Å away), and one N atom has moved 0.9 Å away from the defect's site. At a charge of −2, it has 2 N at 2.10 Å, where Al had 4 N at 1.91 to 2.06 Å (of which 2 N are now 2.62 to 3.30 Å away), and lies 0.5 Å off the site, and 2 N atoms have moved 0.7 to 0.9 Å away from the defect's site. At a charge of −3, with one unpaired electron and 61% of the atoms' spin on one As and one N, it has 1 N at 2.01 Å, where Al had 4 N at 1.91 to 2.06 Å (of which 3 N are now 2.58 to 3.37 Å away), and lies 0.7 Å off the site, and 2 N atoms have moved 0.9 Å away from the defect's site.", "These energies put the crystal 276 meV per atom above its competing phases of other formulas, so it is taken as level with them, which narrows the chemical potentials' range or fixes them.", "At a charge of +1 the defect can capture an electron from the conduction-band bottom, which frees 2.10 eV. Of that relaxation, 0.19 eV is the correction for the cell's size, mostly for the ions' polarisation beyond it. The motion and its forces are only those within the cell. By the forces that set off that motion, the phonons' mean energy is 59 meV, and so the Huang–Rhys factor is 16. That makes the band 0.55 eV wide at half its height in the cold, and 0.61 eV at 300 K. The two states' parabolas cross 0.37 eV up, which is the classical barrier to capture without light. Any error in HSE06's gap passes into these energies. This capture is at the level (+1/0), 1.61 eV above the valence-band top and 2.10 eV below the conduction-band bottom. That isn't among the levels above, since the state at a charge of +1 misses being stable by 0.26 eV where it comes nearest. In that state, with one unpaired electron and 65% of the atoms' spin on one N and one As, it has 3 N at 1.87 to 1.90 Å, where Al had 4 N at 1.91 to 2.06 Å (of which 1 N is now 2.71 Å away). Stiff modes rule the phonons' mean energy, so the Huang–Rhys factor is a lower bound. In our tests of an earlier version of this method in GaN, emission peaks were 0.15 to 0.9 eV too low, or 4 to 26% of its gap.", "That near the conduction-band bottom, and at so high a charge, (−2/−3) may not lie in the gap at all, given the error of the correction for the cell's size.", "The levels on the other sites are only for information, and are from r²SCAN's energies in the first supercell, counted from HSE06's valence-band top. On Al2 it costs 0.22 eV more in mid-gap, and has (+2/0) at 2.12 eV; (0/−2) at 3.32 eV. On Al3 it costs 0.24 eV more in mid-gap, and has (+2/0) at 2.05 eV; (0/−1) at 3.13 eV; (−1/−4) at 3.26 eV.", "N₂ is taken as no richer than at 1000 K and 1 bar, and all else is at 0 K. With the Fermi level less than 0.50 eV above the valence-band top its energy is below zero, so it would form until it had pushed the Fermi level back. No growth is in equilibrium with so unstable a crystal. ", "The size correction reaches 2.5 eV in the first supercell, so the energy at a charge of −4 is less sure. HSE06 often makes so wide a gap too narrow, by a few tenths of an eV or, in the widest, by over 2 eV, so levels may lie further from one edge or both than is given, and one just inside the true gap may be missed. The edges' error also passes into the formation energies of charged states, and of those with a shallow or localised carrier.", "The chemical potentials rest on energies at 0 K in r²SCAN, by our DFT code, of the elements, the host and any competing phases, each relaxed within its symmetry and searched for lower magnetic states in small cells. Those phases were picked from lists of known and predicted crystals by earlier calculations and learned potentials' estimates, so one may have been missed. Unmeasured cells that seem to be only the host with a little of the guest weren't counted.", "Only the nearest neighbours are listed, so longer bonds may be left out."], "on HSE06": ["Our DFT code then relaxed the perfect cell and seven of the defect's structures in HSE06, on the same lattice. The perfect cell's atoms moved by up to 0.01 Å, which gained 0.02 eV, and the defect's structures were given the same moves beforehand. The valence-band top and the gap of 3.73 eV are HSE06's by our DFT code for the crystal's own cell, whose atoms were relaxed likewise, but on a k-mesh and with its symmetry kept. That widened the gap by 0.02 eV.", "At each structure's end our DFT code searched for a lower electronic state, with the net spin free. The atoms were held in that search, so it can miss a state that is lower only once they have moved. For the states that count it found none more than 0.03 eV lower.", "With r²SCAN, VASP also relaxed the states that are stable or nearly so in a larger supercell, of 144 atoms whose images lie 12.4 Å apart, and corrected them likewise. That changed their energies by −0.04 eV at +2, −0.02 eV at +1, +0.11 eV at 0, +0.08 eV at −1, +0.09 eV at −2, −0.32 eV at −3 and −0.33 eV at −4. HSE06 wasn't run in that cell, and its energies at those charges are given the same changes. A still larger cell might move a level by up to as much again, either way. Any other charge takes the change of the nearest one that was repeated.", "As the Fermi level rises through the gap, the defect's charge goes from +2 to 0, then −2, then −3, then −4. (+2/0) lies 1.94 eV above the valence-band top and 1.79 eV below the conduction-band bottom. It takes more than one electron at once (negative U), and there the charge +1 lies 0.43 eV higher. (0/−2) lies 2.92 eV above the valence-band top and 0.81 eV below the conduction-band bottom. It takes more than one electron at once (negative U), and there the charge −1 lies 0.47 eV higher. (−2/−3) lies 3.52 eV above the valence-band top and 0.21 eV below the conduction-band bottom. (−3/−4) lies 3.65 eV above the valence-band top and 0.08 eV below the conduction-band bottom.", "Counting from the valence-band top, the study from r²SCAN's energies, in HSE06's gap of 3.71 eV on r²SCAN's structure, has (+2/0) at 1.88 eV; (0/−2) at 2.91 eV; (−2/−3) at 3.53 eV.", "At a charge of +2, it has 4 N at 1.81 to 1.84 Å, where Al had 4 N at 1.91 to 2.07 Å, and one Al atom has moved 0.9 Å away from the defect's site. At a charge of 0, it has 3 N at 1.87 to 1.92 Å, where Al had 4 N at 1.91 to 2.07 Å (of which 1 N is now 3.16 Å away), and one N atom has moved 0.9 Å away from the defect's site. At a charge of −2, it has 2 N at 2.06 Å, where Al had 4 N at 1.91 to 2.07 Å (of which 2 N are now 2.68 to 3.29 Å away), and lies 0.5 Å off the site, and 2 N atoms have moved 0.8 to 0.9 Å away from the defect's site. At a charge of −3, with one unpaired electron and 45% of the atoms' spin on one As, it has 1 N at 1.97 Å, where Al had 4 N at 1.91 to 2.07 Å (of which 3 N are now 2.61 to 3.35 Å away), and lies 0.7 Å off the site, and 2 N atoms have moved 0.9 Å away from the defect's site. At a charge of −4, it has 1 N at 2.07 Å, where Al had 4 N at 1.91 to 2.07 Å (of which 3 N are now 2.57 to 3.44 Å away), and lies 0.9 Å off the site, and 3 N atoms have moved 0.9 to 1.0 Å away from the defect's site.", "The defect's own relaxation in HSE06 gained 0.02 eV at +2, 0.01 eV at +1, 0.02 eV at 0, 0.02 eV at −1, 0.04 eV at −2, 0.03 eV at −3 and 0.03 eV at −4.", "The following capture's numbers are only for information, and aren't settled, since one of its two states isn't counted as stable. At a charge of +1 the defect can capture an electron from the conduction-band bottom, which frees 2.22 eV. Of that relaxation, 0.19 eV is the correction for the cell's size, mostly for the ions' polarisation beyond it. The motion and its forces are only those within the cell. By the forces that set off that motion, the phonons' mean energy is 59 meV, and so the Huang–Rhys factor is 16. That makes the band 0.56 eV wide at half its height in the cold, and 0.62 eV at 300 K. The two states' parabolas cross 0.41 eV up, which is the classical barrier to capture without light. Any error in HSE06's gap passes into these energies. This capture is at the level (+1/0), 1.51 eV above the valence-band top and 2.22 eV below the conduction-band bottom. That isn't among the levels above, since the state at a charge of +1 misses being stable by 0.43 eV where it comes nearest. In that state, with one unpaired electron and 45% of the atoms' spin on one N, it has 3 N at 1.86 to 1.89 Å, where Al had 4 N at 1.91 to 2.07 Å (of which 1 N is now 2.71 Å away).", "That near the conduction-band bottom, and at so high a charge, (−2/−3) and (−3/−4) may not lie in the gap at all, given the error of the correction for the cell's size.", "The levels on the other sites are only for information, and are from r²SCAN's energies in the first supercell, counted from HSE06's valence-band top. On Al2 it costs 0.22 eV more in mid-gap, and has (+2/0) at 2.12 eV; (0/−2) at 3.32 eV. On Al3 it costs 0.24 eV more in mid-gap, and has (+2/0) at 2.05 eV; (0/−1) at 3.13 eV; (−1/−4) at 3.26 eV.", "The charge −3 is stable by only 0.06 eV, which is within this method's error, so it may not be stable at all. HSE06 often makes so wide a gap too narrow, by a few tenths of an eV or, in the widest, by over 2 eV, so levels may lie further from one edge or both than is given, and one just inside the true gap may be missed.", "Only the nearest neighbours are listed, so longer bonds may be left out."], "on DD-RSH-CAM": ["Our DFT code then relaxed the perfect cell and seven of the defect's structures in DD-RSH-CAM, on the same lattice. The perfect cell's atoms moved by up to 0.01 Å, which gained 0.03 eV, and the defect's structures were given the same moves beforehand. The valence-band top and the gap of 4.26 eV are DD-RSH-CAM's by our DFT code for the crystal's own cell, whose atoms were relaxed likewise, but on a k-mesh and with its symmetry kept. That widened the gap by 0.04 eV. DD-RSH-CAM's share of exact exchange falls from 100% at short range to 20% at long range, which is the inverse of the crystal's electronic permittivity, and is half way between at 0.3 Å.", "At each structure's end our DFT code searched for a lower electronic state, with the net spin free. The atoms were held in that search, so it can miss a state that is lower only once they have moved. For the states that count it found none more than 0.03 eV lower.", "With r²SCAN, VASP also relaxed the states that are stable or nearly so in a larger supercell, of 144 atoms whose images lie 12.4 Å apart, and corrected them likewise. That changed their energies by −0.04 eV at +2, −0.02 eV at +1, +0.11 eV at 0, +0.08 eV at −1, +0.09 eV at −2, −0.32 eV at −3 and −0.33 eV at −4. DD-RSH-CAM wasn't run in that cell, and its energies at those charges are given the same changes. A still larger cell might move a level by up to as much again, either way. Any other charge takes the change of the nearest one that was repeated.", "Its levels in DD-RSH-CAM aren't settled, since not every run finished soundly.", "Counting from the valence-band top, the study from r²SCAN's energies, in HSE06's gap of 3.7 eV, has (+2/0) at 1.88 eV; (0/−2) at 2.91 eV; (−2/−3) at 3.53 eV. That puts (+2/0) 1.83 eV, (0/−2) 0.80 eV and (−2/−3) 0.18 eV below HSE06's conduction-band bottom.", "These further numbers aren't settled. A state at a charge of −4 isn't counted, since in the hybrid even the atoms far from the defect moved a long way. If it is counted, then by DD-RSH-CAM's own states, at +2, +1, 0, −1, −2, −3 and −4, (+2/0) lies 1.77 eV below the conduction-band bottom, and (0/−4) lies 0.96 eV below the conduction-band bottom."]}, "run_times": ["HSE06 single point, with a search for lower states, in our DFT code, 2 runs (72 atoms): 175 to 264 s each on 8 vCPUs (AMD EPYC, Intel Xeon).", "HSE06 relaxation, with a search for lower states, in our DFT code, 8 runs (72 atoms): 117 to 1,021 s each on 8 vCPUs (AMD EPYC, Intel Xeon).", "HSE06 band edges of the host in our DFT code (8 atoms): 15 s on 16 vCPUs (AMD EPYC).", "HSE06 relaxation of the host's own cell in our DFT code (8 atoms): 34 s on 8 vCPUs (AMD EPYC).", "HSE06 band edges of the host in our DFT code (8 atoms): 35 s on 8 vCPUs (Intel Xeon).", "DD-RSH-CAM single point, with a search for lower states, in our DFT code (72 atoms): 261 s on 8 vCPUs (AMD EPYC).", "DD-RSH-CAM relaxation, with a search for lower states, in our DFT code, 8 runs (72 atoms): 179 to 3,918 s each on 8 vCPUs (AMD EPYC, Intel Xeon).", "DD-RSH-CAM band edges of the host in our DFT code (8 atoms): 25 s on 16 vCPUs (AMD EPYC).", "DD-RSH-CAM relaxation of the host's own cell in our DFT code (8 atoms): 42 s on 8 vCPUs (AMD EPYC).", "DD-RSH-CAM band edges of the host in our DFT code (8 atoms): 39 s on 8 vCPUs (AMD EPYC).", "HSE06 single point of a reference in our DFT code, 2 runs (1 to 2 atoms): 12 to 65 s each on 8 vCPUs (AMD EPYC).", "r²SCAN single point, with a search for lower states, in our DFT code, 5 runs (72 atoms): 29 to 93 s each on 8 vCPUs (AMD EPYC, Intel Xeon).", "r²SCAN single point of a reference in our DFT code, 2 runs (1 to 2 atoms): 3 to 7 s each on 8 vCPUs (AMD EPYC).", "G₀W₀ of the host in our DFT code (8 atoms): 34 s on 16 vCPUs (Intel Xeon).", "G₀W₀ of a doped supercell in our DFT code, 3 runs (72 atoms): 87 to 262 s each on 16 vCPUs (Intel Xeon)."]}